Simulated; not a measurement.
{"formula": "InPS4", "space_group": "C222_1", "property": "spin–orbit splittings at the band edges", "method": {"name": "r²SCAN with spin–orbit coupling", "program": "dft", "known_error": "In our tests on 11 semiconductors with no atom heavier than tellurium, r²SCAN's split-off energies were typically 5% under the measured ones (in Carrier and Wei, arXiv:cond-mat/0403409), while its gaps are usually too narrow, and its spin splittings have had only one test against measurement (Sakano et al., arXiv:1205.3005)."}, "notes": ["The bands, and so the gap, were made self-consistent with spin–orbit coupling, with no atom moved.", "The remaining notes are on the crystal's structure and ground state.", "The gap in r²SCAN+rVV10 is typically 20 to 30% too narrow, by our tests."], "caution": "The crystal's structure or ground state is in some doubt; see the notes after the results.", "values": {"r²SCAN_gap_without_the_coupling_eV": 2.36, "r²SCAN_gap_with_the_coupling_eV": 2.36, "valence_top_at": "Γ", "conduction_bottom_at": "Γ", "valence_spin_splitting_meV": 0, "valence_spin_splitting_coefficient_α_eV_Å": "under 0.05", "conduction_spin_splitting_meV": 0, "conduction_spin_splitting_coefficient_α_eV_Å": "under 0.05"}, "measured": ["Measured on InPS4 (I-4): band gap 3.44 eV."], "structure": {"cell": {"a": 8.248, "b": 8.403, "c": 8.214}, "sites": [["In", "4b", 0, 0.1883, 0.25], ["P", "4a", 0.339, 0, 0], ["S", "8c", 0.0215, 0.2983, 0.5264], ["S", "8c", 0.2138, 0.0294, 0.788]], "relaxed_in": "r²SCAN+rVV10", "starting_structure": "a calculated one from the Alexandria database"}, "ground_state": {"method": "r²SCAN+rVV10", "program": "dft", "energy_above_hull_meV_per_atom": 37, "magnetic_order": "none"}, "notes_on_the_results": {"notes": ["Without the coupling, neither edge is a threefold level that lies clear of the other bands, so no split-off energy is given.", "Spins at the valence edge: the band's two branches lie within 1 meV of each other. Near Γ they have no splitting that is linear in k, or one with a coefficient under 0.05 eV Å. The fit gives about 0.022, which is too small to be resolved here.", "Spins at the conduction edge: the band's two branches lie within 1 meV of each other. Near Γ they have no splitting that is linear in k, or one with a coefficient under 0.05 eV Å. The fit gives about 0.014, which is too small to be resolved here.", "The remaining notes are on the crystal's structure and ground state.", "Another structure of this formula, a measured one (COD 2106498) in space group I-4, lies 36 meV per atom below the crystal."]}, "run_times": {"this_property": ["r²SCAN single point, 2 runs (12 atoms): 8 s (32 k-points) and 15 s (150 k-points) on 4 vCPUs (Intel Xeon).", "r²SCAN single point with band energies, 2 runs (12 atoms, 32 k-points): 17 s (bands at 4 k-points) and 41 s (bands at 58 k-points) on 4 vCPUs (Intel Xeon).", "r²SCAN+SOC single point with band energies (12 atoms, 32 k-points, with a search for the band edges over many further k-points): 33 s on 16 vCPUs (AMD EPYC).", "Together these used 14 vCPU-minutes."]}}